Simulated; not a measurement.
{"formula": "Ca3Pd2Ag", "space_group": "P4/mmm", "property": "relaxed structure and formation energy", "method": {"name": "r²SCAN", "program": "dft", "known_error": "On alloys and other crystals with few anions or none in our tests, it missed measured formation enthalpies by 0.05 eV per atom and volumes by 1.5% on average. Its competing phases and elements may have used any of our builds. Put on one zero, their energies agreed within 0.13 meV per atom in nine of ten, but about one magnetic run in fifty ended in another state."}, "notes": ["A learned potential took the relaxation's first steps, and DFT finished it. No distortion of lower symmetry was looked for, except any that an order of spins or orbitals brings, so the crystal may be unstable against one.", "The hull is built from a list of measured and predicted phases of these elements, in the same method. Most of those were relaxed by a learned potential and then loosely by DFT, which in a few left the potential's cell as it was.", "In our tests the cohesive energies of 22 transition metals missed by 0.4 eV per atom on average, and a compound carries its elements' errors in proportion.", "The states at the Fermi level are averaged over about 0.1 eV.", "A label such as Ca1 counts that element's sites, in the structure's order.", "The formation energy is relative to fcc Ca, fcc Pd (ferromagnetic in r²SCAN, unlike the real metal; the moments lower that metal by about 10 meV per Pd atom) and fcc Ag.", "Our list of phases has no other structure of this formula, so none was compared."], "values": {"formation_energy_eV_per_atom": -0.547, "energy_above_hull_meV_per_atom": 20, "cohesive_energy_eV_per_atom": 3.43, "band_gap_eV": 0.0, "states_at_fermi_level_per_eV_per_atom": 0.3, "unenhanced_sommerfeld_coefficient_mJ_per_K2_per_mol_of_atoms": 0.72, "density_g_per_cm3": 5.38, "volume_Å3_per_atom": 22.68, "magnetic_order": "none", "dimensions_of_bonding": 3, "is_polar": false, "nearest_neighbours_Å": {"Ca–Pd": 3.03, "Ca–Ag": 3.18}, "neighbours": {"Ca1": "8 Pd at 3.05 Å and 6 Ca (2 at 3.42 and 4 at 3.56 Å)", "Ca2": "4 Pd at 3.03 Å, 4 Ag at 3.18 Å and 5 Ca (1 at 3.42 and 4 at 3.56 Å)", "Pd": "8 Ca (4 at 3.03 and 4 at 3.05 Å), 5 Pd (1 at 3.45 and 4 at 3.56 Å) and 1 Ag at 3.64 Å", "Ag": "8 Ca at 3.18 Å, 4 Ag at 3.56 Å and 2 Pd at 3.64 Å"}, "lowest_mixture_of_other_formulas": [{"formula": "Ca2PdAg", "space_group": "P2_1/m", "share_of_atoms": 0.444, "formation_energy_eV_per_atom": -0.508, "structure_is_from": "Alexandria"}, {"formula": "Ca3Pd2", "space_group": "R-3", "share_of_atoms": 0.278, "formation_energy_eV_per_atom": -0.621, "structure_is_from": "the Materials Project"}, {"formula": "Ca2Pd2Ag", "space_group": "Immm", "share_of_atoms": 0.278, "formation_energy_eV_per_atom": -0.609, "structure_is_from": "the Materials Project"}], "energy_above_that_mixture_meV_per_atom": 20}, "structure": {"cell": {"a": 3.56, "c": 10.734}, "sites": [["Ca", "1a", 0, 0, 0], ["Ca", "2g", 0, 0, 0.3183], ["Pd", "2h", 0.5, 0.5, 0.1606], ["Ag", "1d", 0.5, 0.5, 0.5]], "relaxed_in": "r²SCAN", "before_relaxation": {"source": "a calculated one from the Alexandria database", "space_group": "P4/mmm", "cell": {"a": 3.563, "c": 10.988}, "sites": [["Ca", "1a", 0, 0, 0], ["Ca", "2g", 0, 0, 0.3152], ["Pd", "2h", 0.5, 0.5, 0.1606], ["Ag", "1d", 0.5, 0.5, 0.5]]}}, "notes_on_the_results": {"notes": ["The relaxed crystal is itself among the listed phases, one from Alexandria.", "No lower state came from starting with parallel spins."]}, "run_times": {"relaxation_and_ground_state": ["The learned potential PET-MAD, first guess at the structure, which DFT may not use (6 atoms): 15 s on 4 vCPUs (AMD EPYC).", "r²SCAN single point, 5 runs (6 atoms): from 8 s (256 k-points, light settings) to 13 s (600 k-points) on 4 vCPUs (AMD EPYC), summing to 52 s.", "r²SCAN relaxation (6 atoms, 288 k-points, 4 steps): 16 s on 4 vCPUs (AMD EPYC).", "r²SCAN relaxation (6 atoms, 600 k-points, 4 steps): 10 s on 16 vCPUs (AMD EPYC).", "r²SCAN single point with band energies (6 atoms, 324 k-points, bands at 170 k-points): 18 s on 4 vCPUs (AMD EPYC).", "Together these used 9.4 vCPU-minutes."]}}